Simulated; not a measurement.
{"formula": "Zr2Co2Au", "space_group": "P4/mbm", "property": "magnetic ordering temperature, exchange couplings and magnons", "method": {"name": "r²SCAN linear response, with a classical Monte Carlo", "program": "The DFT code and UppASD 6.0.2"}, "notes": ["These values belong to the calculated collinear order, which may well not be the real one, and another order would have others.", "The spins are turned slightly, with all the electrons free to relax, and the energy is mapped on E = −Σ J e·e over pairs of unit vectors, so a positive J favours parallel spins.", "The Curie–Weiss temperature is much rougher than an ordering temperature, and can have the wrong sign where couplings compete.", "A coupling's neighbours are the number of such pairs that an atom of its first site has, on average.", "The values leave out spin–orbit coupling.", "The remaining notes are on the crystal's structure and ground state.", "r²SCAN puts the magnetic metals Cr, Fe and Co too low in energy beside many of their compounds, so one that has been made can seem unstable, most of all where that element is among its competing phases.", "r²SCAN can give a metal moments that are too large, or that the real one lacks, and can choose the wrong order."], "caution": "Some of these results are doubtful; see the notes after them.", "structure": {"cell": {"a": 7.044, "c": 3.312}, "sites": [["Zr", "4g", 0.1786, 0.6786, 0], ["Co", "4h", 0.3821, 0.8821, 0.5], ["Au", "2b", 0, 0, 0.5]], "relaxed_in": "r²SCAN", "starting_structure": "a calculated one from the Open Quantum Materials Database"}, "values": {"neel_temperature_K": 492, "mean_field_temperature_K": 809, "curie_weiss_temperature_K": 638, "model_keeps_the_order": true, "magnon_bandwidth_meV": 995, "fastest_magnon_speed_km_per_s": 80, "slowest_magnon_speed_km_per_s": 51, "mean_spins_with_what_they_induce_μB": {"Co": 0.77}, "chief_couplings": [{"pair": "Co–Co", "distance_Å": 2.35, "neighbours": 1, "spins": "parallel", "J_meV": 107.1}, {"pair": "Co–Co", "distance_Å": 3.31, "neighbours": 2, "spins": "parallel", "J_meV": 30.5}, {"pair": "Co–Co", "distance_Å": 3.98, "neighbours": 4, "spins": "opposed", "J_meV": -0.9}, {"pair": "Co–Co", "distance_Å": 4.06, "neighbours": 2, "spins": "parallel", "J_meV": -8.9}, {"pair": "Co–Co", "distance_Å": 5.18, "neighbours": 8, "spins": "opposed", "J_meV": -2.6}, {"pair": "Co–Co", "distance_Å": 5.63, "neighbours": 2, "spins": "parallel", "J_meV": 5.8}, {"pair": "Co–Co", "distance_Å": 6.62, "neighbours": 2, "spins": "parallel", "J_meV": 12.1}]}, "ground_state": {"method": "r²SCAN", "program": "dft", "energy_above_hull_meV_per_atom": 26, "magnetic_order": "antiferromagnetic"}, "notes_on_the_results": {"notes": ["In this calculation it is a metal.", "All of one atom's couplings add up to: Co +209 meV. In such a sum each counts as positive where it favours this order. The model fades them out between 12 and 24 Å, and each sum is of the faded ones, though the chief couplings are given whole. In the model, parallel spins lie 22 meV per spin above this order, with the structure held.", "In the model this order is stable against every small turn, so no spiral, canting or other order lies lower.", "Moments this small change their size as they turn, which the model leaves out, so the temperatures may be wrong by a factor of two or more.", "The magnons are from linear spin-wave theory without anisotropy. The higher magnons would be broadened by the electrons' spin flips. The model holds these small moments at a fixed size, so its magnons may be far off.", "The response is on a k-mesh of 500 points, with a smearing of 0.1 eV.", "A metal's distant couplings converge slowly. In our test on 142 metals of up to 16 atoms, by the force theorem, a k-mesh 1.5 times as fine, with the couplings faded out by 36 Å, changed the mean-field temperature by a median 1%. It changed those stiffnesses and magnon speeds that we would give as values by a median 3%, and one in ten by over 14%, and it reversed the order's stability against small turns in 9 of the metals."]}, "run_times": {"this_property": ["r²SCAN single point (10 atoms, 90 k-points, spin-polarised, light settings): 14 s on 4 vCPUs (AMD EPYC).", "r²SCAN single point with exchange couplings (10 atoms, 500 k-points, spin-polarised): 10 min on 16 vCPUs (Intel Xeon).", "UppASD, classical Heisenberg Monte Carlo temperature scan with the model's ground state and spin waves (4 spins and 2,818 couplings per cell, supercells of some thousands of spins): 6.9 min on 4 vCPUs (AMD EPYC).", "Together these used 3.2 vCPU-hours."]}}